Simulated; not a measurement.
{"formula": "Rb3Sm2YO6", "space_group": "C2/m", "property": "relaxed structure and formation energy", "method": {"name": "r²SCAN", "program": "our DFT code", "known_error": "On compounds of trivalent lanthanides with 4f in the core in our tests, it missed measured volumes by 1.5% and five formation enthalpies by 0.1 eV per atom on average. Its competing phases and elements may have used any of our builds. Put on one zero, their energies agreed within 0.13 meV per atom in nine of ten, but about one magnetic run in fifty ended in another state."}, "notes": ["A learned potential took the relaxation's first steps, and DFT finished it. No distortion of lower symmetry was looked for, except any that an order of spins or orbitals brings, so the crystal may be unstable against one.", "The hull is built from a list of measured and predicted phases of these elements, in the same method. Most of those were relaxed by a learned potential and then loosely by DFT, which in a few left the potential's cell as it was.", "A label such as Rb1 counts that element's sites, in the structure's order.", "Our list of phases has no other structure of this formula, so none was compared.", "Sm is calculated as trivalent, with its 4f electrons held in the core, so their moment and levels are left out. Its PAW file is pslibrary's, regenerated with an added f projector that was set by agreement with VASP.", "Holding 4f in the core leaves false steps in formation energy from one lanthanide to the next. In our tests against measurement, and relative to La₂O₃, the sesquioxides in plain r²SCAN are bound too weakly by 0.4 eV for each Pr, 0.25 for Nd and 0.1 for Sm, and too strongly by up to 0.1 for Tb to Er and 0.2 for Tm. Gd's and Lu's, with 4f in the valence, are 0.15 and 0.2 too weak on that scale. The steps are smaller in alloys. The energy above the hull mostly cancels these steps. A frozen 4f shell overstates the lanthanides' contraction. In our r²SCAN tests against measured cells, insulators' volumes were typically 2% too large with Pr or Nd and 1 to 2% too small with Dy to Tm, against 0.5% too large with Y, La or Lu. Sm's empty 4f level may really lie below the conduction band, and narrow the gap.", "The gap in r²SCAN is usually too narrow, unless a real 4f level lies inside it."], "values": {"formation_energy_eV_per_atom": -2.891, "energy_above_hull_meV_per_atom": 2, "band_gap_eV": 3.99, "gap_is_direct": false, "least_direct_gap_eV": 4.05, "density_g_per_cm3": 5.77, "volume_Å3_per_atom": 17.8, "magnetic_order_without_4f_moments": "none", "dimensions_of_bonding": 3, "is_polar": false, "nearest_neighbours_Å": {"Y–O": 2.32, "Sm–O": 2.37, "Rb–O": 2.92}, "neighbours": {"Rb1": "6 O (4 at 2.92 and 2 at 2.96 Å)", "Rb2": "6 O (4 at 2.92 and 2 at 2.97 Å)", "Sm": "6 O (2 at 2.37 and 4 at 2.38 Å) [SmO₆ octahedron, angles 81 to 98°]", "Y": "6 O at 2.32 Å [YO₆ octahedron, angles 83 to 97°]", "O1": "1 Y at 2.32 Å, 2 Sm at 2.38 Å and 3 Rb (2 at 2.92 and 1 at 2.96 Å)", "O2": "1 Y at 2.32 Å, 2 Sm at 2.37 and 2.38 Å and 3 Rb (2 at 2.92 and 1 at 2.97 Å)"}, "shortest_distances_of_other_pairs_Å": {"Rb–Rb": 3.54, "Sm–Sm": 3.55, "Sm–Y": 3.55, "Rb–Y": 3.85, "Rb–Sm": 3.85}, "lowest_mixture_of_other_formulas": [{"formula": "RbSmO2", "space_group": "R-3m", "share_of_atoms": 0.667, "formation_energy_eV_per_atom": -2.862, "structure_is_from": "the Materials Project"}, {"formula": "RbYO2", "space_group": "R-3m", "share_of_atoms": 0.333, "formation_energy_eV_per_atom": -2.955, "structure_is_from": "the Materials Project"}], "energy_above_that_mixture_meV_per_atom": 2}, "structure": {"cell": {"a": 6.146, "b": 10.646, "c": 6.844, "beta": 107.42}, "sites": [["Rb", "2a", 0, 0, 0], ["Rb", "4g", 0, 0.3339, 0], ["Sm", "4h", 0, 0.1667, 0.5], ["Y", "2d", 0, 0.5, 0.5], ["O", "4i", 0.2328, 0, 0.6786], ["O", "8j", 0.2228, 0.3367, 0.6785]], "relaxed_in": "r²SCAN", "before_relaxation": {"source": "a calculated one from the Alexandria database", "space_group": "C2/m", "cell": {"a": 6.204, "b": 10.747, "c": 6.903, "beta": 107.44}, "sites": [["Rb", "2a", 0, 0, 0], ["Rb", "4g", 0, 0.3339, 0], ["Sm", "4h", 0, 0.1667, 0.5], ["Y", "2d", 0, 0.5, 0.5], ["O", "4i", 0.2318, 0, 0.6779], ["O", "8j", 0.2231, 0.3362, 0.6779]]}}, "notes_on_the_results": {"notes": ["Through its 6 O, Sm shares edges with 3 Sm and 3 Y. Through its 6 O, Y shares edges with 6 Sm. That count leaves out Rb.", "The formation energy is relative to bcc Rb, rhombohedral Sm, hcp Y (ferromagnetic in r²SCAN, unlike the real metal; the moments lower that metal by about 40 meV per Y atom) and O₂ molecules.", "No moments survive from a start with parallel spins.", "The band gap is indirect, from Γ to the zone-boundary point k = (0, 1, 0). The least direct gap lies at the zone-boundary point k = (0.5, 0.5, −0.5). Here k is in the reciprocal axes of the conventional cell."]}, "run_times": {"relaxation_and_ground_state": ["The learned potential PET-OMat, first guess at the structure, which DFT may not use (12 atoms): 9 s on 4 vCPUs (AMD EPYC).", "Our DFT code, r²SCAN single point, 2 runs (12 atoms): 14 s (45 k-points, spin-polarised) and 22 s (180 k-points) on 4 vCPUs (Intel Xeon).", "Our DFT code, r²SCAN relaxation (12 atoms, 45 k-points, 6 steps): 36 s on 4 vCPUs (AMD EPYC).", "Our DFT code, r²SCAN single point with band energies (12 atoms, 45 k-points, bands at 97 k-points): 9 s on 16 vCPUs (Intel Xeon).", "Our DFT code, r²SCAN single point with band energies, 2 runs (12 atoms, 45 k-points): 18 s (bands at 60 k-points) and 19 s (bands at 59 k-points) on 4 vCPUs (Intel Xeon).", "Together these used 10 vCPU-minutes."]}}